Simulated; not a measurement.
{"formula": "La5Sb3", "space_group": "P6_3/mcm", "property": "Mössbauer parameters", "of": {"nucleus": "121Sb"}, "method": {"name": "r²SCAN+rVV10", "program": "dft", "known_error": "In our tests its isomer shifts missed 16 measured ones by 0.5 mm/s on average, and its quadrupole couplings missed 83 measured ones of various elements, three of them Sb's, by 10% in the median."}, "notes": ["The parameters are for atoms at rest. Velocities are for the γ ray of 37.13 keV. The coupling is eQVzz, for the ground level's tabulated quadrupole moment Q of −543 mb (Stone, IAEA, INDC(NDS)-0833, 2021).", "The hyperfine field rests on the calculated magnetic order, leaves out its orbital and dipolar parts, and isn't given as a value. At Sb in Pd₂MnSb it was 15% too large (Phys. Rev. C 13, OSTI 7362589).", "The isomer shift is against InSb, from the density at the nucleus by a straight line that is fitted to the measured shifts of 16 sites. In our tests that line put InSb itself at +0.47 mm/s, and not at zero. How well it ranks similar crystals hasn't been tested.", "Spin–orbit coupling is left out, which can move the gradients at and beside Sb. In our tests it moved some heavy elements' by next to nothing, and Bi's in Bi₂Se₃ by over half.", "The gradients are those of the magnetic state, whose order, uneven filling of the orbitals or slight distortion can give a site a gradient or an asymmetry that the structure's symmetry forbids."], "caution": "The crystal's structure or ground state is in some doubt; see the notes after the results.", "structure": {"cell": {"a": 9.542, "c": 6.631}, "sites": [["La", "4d", "1/3", "2/3", 0], ["La", "6g", 0.2549, 0, 0.25], ["Sb", "6g", 0.6167, 0, 0.25]], "relaxed_in": "r²SCAN+rVV10", "starting_structure": "a calculated one from the Materials Project"}, "values": {"sites": {"Sb": {"isomer_shift_mm_per_s": 1.27, "quadrupole_coupling_mm_per_s": -2.35, "Vzz_1e21_V_per_m2": 5.36, "asymmetry": 0.73, "Vzz_axis": "along c", "contact_hyperfine_field_T": null}}}, "ground_state": {"method": "r²SCAN+rVV10", "program": "dft", "energy_above_hull_meV_per_atom": 12, "magnetic_order": "ferromagnetic", "kind_of_order_is_decided_in_this_method": false}, "notes_on_the_results": {"notes": ["At Sb the calculation gives a contact hyperfine field of −3.2 T, counted as positive along the crystal's net spin moment.", "By Löwdin's projections, Sb's valence shell holds 1.51 s and 3.76 p electrons, of which the p orbital along the axis of Vzz holds 1.25 electrons, and the two across it 1.25 each on average. These counts move charge from anions to cations, so they compare only between sites with like neighbours, and to about 0.03 electron. In our tests an imbalance of under 0.2 electron followed the gradient poorly. In a few test crystals an s electron was worth about −19 mm/s of shift, and a p electron +1.", "The remaining notes are on the crystal's structure and ground state.", "Learned potentials relaxed some other structures of this formula and put them higher, and DFT didn't calculate them, so one may still be lower.", "The magnetic order is undecided, since the lowest states are too close to rank with confidence. DFT often gives a metal weak moments that the real one lacks, so this one's may not be real."]}, "run_times": {"this_property": ["r²SCAN+rVV10 single point with electric field gradients, 2 runs (16 atoms, spin-polarised): 95 s (490 k-points) and 2.6 min (216 k-points) on 16 vCPUs (AMD EPYC).", "r²SCAN+rVV10 single point, 2 runs (16 atoms, 288 k-points, spin-polarised): 77 s to 3.2 min each on 16 vCPUs (AMD EPYC).", "Together these used 2.3 vCPU-hours."]}}